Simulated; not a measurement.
{"formula": "Rb2HgCdF6", "space_group": "Fm-3m", "property": "orbital make-up of the electronic states", "method": {"name": "r²SCAN, with Löwdin's projections of the states", "program": "our DFT code", "known_error": "In our tests on 61 crystals, our DFT code and VASP agreed within 0.05 eV on a centre and 1 point on a share nine times in ten, but another choice of orbitals often changes a share by 10 to 60% of itself, and typically moves a centre by 0.1 eV, or by 0.3 for an early metal's d and 0.7 for a metal's p."}, "notes": ["Our DFT code projects the states on free atoms' orbitals, made orthogonal by Löwdin's method, and our own script averages over energy, so counts and shares are approximate.", "A shell's centre is the mean energy of the middle 80% of its filled states, over all its element's atoms, and its marks are the means around their 10% and 90% points. Its count includes its share of the bonds, so a formally empty shell has one too.", "What a shell has below the lowest energy that is counted, as in the 2s bands of N, O and F, is left out, so its count can be short.", "In our tests against measurement (in arXiv:1505.05245 and arXiv:2007.11150), r²SCAN put the d states of Zn and Cd 1.6 to 3.2 eV too high.", "Energies are from the valence-band top, and states are counted down to −12 eV, or −17 for Rb 4p, Hg 5d and Cd 4d. A shell may have gaps between its marks, so its centre is a mean and needn't be a level. Weight in a distant band can pull a mark far out, and the centre too.", "The shares of the highest filled and the lowest empty state are means over any states that are degenerate with them. Those within 0.3 eV can differ, since a flatter band nearby can outweigh that state.", "These states are calculated without spin–orbit coupling, which would split Hg 5d and Rb 4p.", "The remaining notes are on the crystal's structure and ground state.", "The gap of a halide in r²SCAN is typically 25 to 35% too narrow, by our tests."], "caution": "Some of these results are doubtful; see the notes after them.", "values": {"filled_shells": {"Rb 4p": {"electrons_per_atom": 6.0, "centre_eV": -8.76, "lower_mark_eV": -8.8, "upper_mark_eV": -8.7}, "Hg 5d": {"electrons_per_atom": 9.9, "centre_eV": -4.1, "lower_mark_eV": -5.5, "upper_mark_eV": -1.3}, "Cd 4d": {"electrons_per_atom": 9.9, "centre_eV": -5.7, "lower_mark_eV": -6.5, "upper_mark_eV": -2.9}, "F 2p": {"electrons_per_atom": 5.8, "centre_eV": -2.56, "lower_mark_eV": -5.0, "upper_mark_eV": -1.6}}, "shares_within_0.3_eV_of_the_valence_band_top_percent": {"F 2p": 65, "Hg 5d": 25, "Cd 4d": 10, "the rest": 1}, "shares_within_0.3_eV_of_the_conduction_band_bottom_percent": {"F 2p": 5, "the rest": 95}, "shares_of_the_highest_filled_state_percent": {"F 2p": 65, "Hg 5d": 24, "Cd 4d": 10, "the rest": 1}, "shares_of_the_lowest_empty_state_percent": {"F 2p": 3, "the rest": 97}}, "structure": {"cell": {"a": 8.956}, "sites": [["Rb", "8c", 0.25, 0.25, 0.25], ["Hg", "4a", 0, 0, 0], ["Cd", "4b", 0.5, 0.5, 0.5], ["F", "24e", 0.2543, 0, 0]], "relaxed_in": "r²SCAN", "starting_structure": "a calculated one from the Alexandria database"}, "ground_state": {"method": "r²SCAN", "program": "our DFT code", "energy_above_hull_meV_per_atom": 7, "magnetic_order": "none"}, "notes_on_the_results": {"notes": ["The highest energy at which Rb 4p holds most of the states is −8.60 eV, and the next band begins 1.95 eV above that.", "The rest of the states lies in shells that aren't named, such as most elements' outer s, or in no orbital, as between the atoms. At the conduction-band bottom it is so large that the named shells are a poor description. Most metals' empty p shells aren't projected on, so their neighbours' counts and shares take in part of that weight."]}, "run_times": {"this_property": ["Our DFT code, r²SCAN single point with density of states (10 atoms, 5×5×5 k-mesh, 11×11×11 k-mesh for the density of states): 7 s on 16 vCPUs (AMD EPYC)."]}}